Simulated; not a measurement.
{"formula": "DyRh2B2C", "space_group": "I4/mmm", "property": "plasma frequency and Fermi velocity", "method": {"name": "r²SCAN", "program": "Our DFT code and BoltzTraP2 26.3.1", "known_error": "In our tests on 28 metals, its plasma frequencies missed the measured ones by 13% in the median and were mostly too high, most of all in the magnets Fe and FeSn, at 1.7 and 2.6 times the measured."}, "notes": ["BoltzTraP2 interpolated the bands from 625 irreducible k-points. The sums over the Fermi surface are at 300 K, without spin–orbit coupling. The plasma frequency is Drude's, unscreened. All electrons are taken to have one mean free path λ, which isn't calculated. Correlations that make electrons heavier are left out.", "The remaining notes are on the crystal's structure and ground state.", "Dy is calculated as trivalent, with its 4f electrons held in the core, so their moment and levels are left out. Its PAW file is pslibrary's, regenerated with an added f projector that was set by agreement with VASP."], "structure": {"cell": {"a": 3.765, "c": 10.326}, "sites": [["Dy", "2a", 0, 0, 0], ["Rh", "4d", 0, 0.5, 0.25], ["B", "4e", 0, 0, 0.3555], ["C", "2b", 0, 0, 0.5]], "relaxed_in": "r²SCAN", "starting_structure": "a calculated one from the Materials Project"}, "values": {"plasma_frequency_eV": 4.67, "rms_fermi_velocity_1e5_m_per_s": 5.47, "resistivity_times_mean_free_path_1e-16_ohm_m2": 13.6, "lowest_plasma_frequency_eV": 4.36, "highest_plasma_frequency_eV": 4.81, "resistivity_times_mean_free_path_along_best_axis_1e-16_ohm_m2": 12.9, "resistivity_times_mean_free_path_along_worst_axis_1e-16_ohm_m2": 15.2}, "ground_state": {"method": "r²SCAN", "program": "our DFT code", "energy_above_hull_meV_per_atom": 0, "magnetic_order_without_4f_moments": "none"}, "notes_on_the_results": {"notes": ["The plasma frequency is 4.81 eV in the ab plane and 4.36 along c, with a root mean square of 4.67. On their own k-mesh, these sums have 0.34 states per eV and atom at the Fermi level.", "The resistivity times λ is 12.9 × 10⁻¹⁶ Ω m² in the ab plane and 15.2 along c, with a harmonic mean of 13.6."]}, "run_times": {"this_property": ["Our DFT code, r²SCAN single point with band energies, 4 runs (6 atoms, 576 k-points): from 8 s (bands at 100 k-points) to 15 s (bands at 320 k-points) on 4 vCPUs (AMD EPYC), summing to 51 s.", "Our DFT code, r²SCAN single point with band energies (6 atoms, 576 k-points, bands at 625 k-points): 5 s on 16 vCPUs (AMD EPYC).", "BoltzTraP2, band interpolation and Boltzmann transport, 3 runs (6 atoms, 5 bands): from 10 s (100 irreducible k-points) to 13 s (625 irreducible k-points) on 4 vCPUs (Intel Xeon), summing to 34 s.", "Together these used 7.0 vCPU-minutes."]}}